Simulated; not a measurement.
{"formula": "Ba2Ta2O7", "space_group": "Cmcm", "property": "surface energy and band edges", "of": {"face": "(0 1 0)", "termination": "2 O, with Ba at 0.09 Å beneath it as cut"}, "method": {"name": "r²SCAN on a slab, with HSE06 for the band edges that are marked so", "program": "our DFT code", "known_error": "In our tests on ten faces, ionisation energies were on average 0.4 eV off in HSE06 and 0.8 in r²SCAN, and up to 1.1 and 1.7 too low (MgO), and seven faces' affinities 0.3 and 0.4 eV off on average, and up to 0.9 and 1.2; the surface energy is untested."}, "notes": ["The band edges are the crystal's own, and leave out the face's states in the gap.", "The cut breaks 16.8 Ba–O (2.78 Å) bonds per nm², for the two new faces together.", "The slab is bare and stoichiometric. A learned potential (PET-OMat) chose its cut and starting positions, from which r²SCAN relaxed it, with its middle held. A reconstruction may have been missed.", "The values leave out spin–orbit coupling.", "The remaining notes are on the crystal's structure and ground state.", "In a wide-gap oxide of Ti, V, Nb, Ta, Mo or W, the gap in r²SCAN is typically 0 to 15% below the measured edge of absorption, by our tests."], "caution": "The crystal's structure or ground state is in some doubt; see the notes after the results.", "values": {"surface_energy_J_per_m2": 0.38, "ionisation_energy_eV": 7.27, "electron_affinity_eV": 3.81, "ionisation_energy_hse06_eV": 8.05, "electron_affinity_hse06_eV": 3.63, "gap_at_face_eV": 3.3, "filled_surface_states_above_valence_top_eV": 0.16, "tensile_surface_stress_averaged_over_directions_N_per_m": 0.8, "outer_atoms_move_out_from_slab_middle_A": {"O": -0.03}}, "structure": {"cell": {"a": 4.042, "b": 27.365, "c": 5.882}, "sites": [["Ba", "4c", 0, 0.2962, 0.25], ["Ba", "4c", 0, 0.5528, 0.25], ["Ta", "4c", 0, 0.1614, 0.25], ["Ta", "4c", 0, 0.9436, 0.25], ["O", "4a", 0, 0, 0], ["O", "4c", 0, 0.45, 0.25], ["O", "4c", 0, 0.6518, 0.25], ["O", "8f", 0, 0.1012, 0.5022], ["O", "8f", 0, 0.2071, 0.022]], "relaxed_in": "r²SCAN", "starting_structure": "a calculated one from the Materials Project", "slab": {"atoms": 44, "thickness_A": 27.4, "surface_cell": {"a": 4.04, "b": 5.88, "gamma": 90.0}}}, "ground_state": {"method": "r²SCAN", "program": "our DFT code", "energy_above_hull_meV_per_atom": 14, "magnetic_order": "none"}, "notes_on_the_results": {"notes": ["The remaining notes are on the crystal's structure and ground state.", "Only estimates put some other structures of this formula higher, so one may still be lower. They rest partly on a stored DFT result in VASP's r²SCAN, shifted by a fit to the scale of our DFT code's r²SCAN, and partly on a structure that a learned potential relaxed, and DFT didn't."]}, "run_times": {"this_property": ["The learned potential PET-OMat, first guess at the structure, which DFT may not use (22 atoms): 9 s on 4 vCPUs (AMD EPYC).", "The learned potential PET-OMat, screening and relaxations of candidate slabs, 4 runs: from 10 s (at most 128 atoms) to 7.9 min (at most 128 atoms, 12 faces) on 16 vCPUs (AMD EPYC), summing to 17 min.", "Our DFT code, r²SCAN relaxation in a fixed cell (22 atoms, 12 k-points, cell with vacuum, 7 steps): 43 s on 4 vCPUs (Intel Xeon Platinum 8375C).", "Our DFT code, r²SCAN single point, 2 runs (22 atoms): 11 s (20 k-points, cell with vacuum) and 15 s (40 k-points) on 4 vCPUs (Intel Xeon 6975P-C).", "Our DFT code, r²SCAN relaxation in a fixed cell, 3 runs (cell with vacuum): from 16 s (44 atoms, 12 k-points, 5 steps) to 1.8 min (198 atoms, 3 k-points, 10 steps) on 16 vCPUs (AMD EPYC), summing to 2.8 min.", "Our DFT code, r²SCAN single point, 3 runs (cell with vacuum): from 20 s (44 atoms, 20 k-points) to 74 s (198 atoms, 4 k-points) on 16 vCPUs, summing to 2.1 min.", "Our DFT code, r²SCAN single point, 2 runs (22 atoms): 14 s (9 k-points, cell with vacuum) and 16 s (48 k-points) on 4 vCPUs (Intel Xeon).", "Our DFT code, r²SCAN single point with band energies, 2 runs (cell with vacuum): 33 s (44 atoms, 20 k-points, bands at 33 k-points) and 2.5 min (198 atoms, 4 k-points, bands at 13 k-points) on 16 vCPUs (AMD EPYC).", "Our DFT code, r²SCAN single point with band energies (22 atoms, 36 k-points, bands at 1 k-point): 19 s on 4 vCPUs (Intel Xeon).", "Our DFT code, HSE06 single point with band energies (22 atoms, 36 k-points, bands at 3 k-points): 66 s on 16 vCPUs (Intel Xeon).", "Our DFT code, HSE06 single point (22 atoms, 9 k-points, cell with vacuum): 13 s on 16 vCPUs (AMD EPYC).", "Together these used 7.2 vCPU-hours.", "These runs were for 2 cuts of its faces together."]}}